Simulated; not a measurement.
{"material": "amorphous Sr₀.₈Al₀.₂O₁.₁ on GaN", "family": "amorphous insulators on GaN and silicon carbide", "design": {"channel": "GaN", "host": "Sr", "guest": "Al", "share": 0.2, "nitrogen": 0}, "what": "one periodic stack of amorphous Sr₀.₈Al₀.₂O₁.₁ and GaN(0001), with two interfaces", "formula": "Al10Ga120Sr40H18N120O64", "method": "Quenched from the melt with the learned potential PET-MAD, and partly relaxed in r²SCAN with the channel's inner planes held. The barriers use this stack's line-up, HSE06 edges for the channel, and dielectric-dependent PBE0 edges for the vibrating glass. The channel is two mirrored halves, whose backs are capped with hydrogen and face each other across a gap.", "check_against_measurements": {"summary": "Barriers for holes were compared with 18 photoemission values from three groups, mostly of simple oxides on GaN. A change of insulator within one group's values was 0.63 eV off, against 1.03 eV for predicting no change, but among the metal oxides alone it was hardly better than predicting no change. Barriers for electrons failed the same check (1.6 eV off, no better than no change), and oxynitrides, the interface's own dipole and the other properties are unchecked.", "properties": {"barrier for holes": {"bar": "missed, with an error in a change of 0.63 eV, where 0.5 was allowed and predicting no change gives 1.03", "least_change_taken_as_resolved": "0.65 eV"}}, "failed": {"barrier for electrons": "an error in a change of 1.63 eV, against a bar of 0.50 and 1.60 for predicting no change"}}, "known_limit": "Against 12 measured cases on GaN and SiC, ten of this method's conduction edges were within about 0.8 eV, as often high as low. MgO's was about 3 eV too low, and that of an oxide of Al and Ti 1.5 eV too high. So a change in the barrier for electrons between insulators was no better than predicting none.", "caveats": ["By our own rule, a cell is partly crystallised if its cations' strongest Bragg peak is over half a perfect crystal's. Glassy ones have 0.15 to 0.4 of it, and some lie between.", "The hybrid's gaps of these glasses can miss those of real films by about 2 eV either way. Silica's is 9.9 eV against a measured 8.9 (Afanas'ev and Stesmans, 2000), and MgO's barriers on GaN are 2.3 eV for holes and 0.1 for electrons, against a measured 1.2 and 2.8 (Supardan and colleagues, 2019)."], "quench_ps": 13.8, "partly_crystallised": false, "strongest_bragg_peak_of_the_cations": 0.21, "barriers_ev": {"electrons": 0.91, "holes": 0.908}, "r2scan_gap_at_one_k_point_ev": 1.791, "largest_force_left_ev_angstrom": 0.079, "structure_from_learned_potential": {"lattice_angstrom": [[9.567, 5.524, 0.0], [-9.567, 5.524, 0.0], [0.0, 0.0, 49.999]], "sites_fractional": [["Ga", 0.0014, 0.5043, 0.553], ["Ga", 0.1643, 0.8245, 0.5638], ["Ga", 0.9912, 0.0199, 0.5605], ["Ga", 0.173, 0.3521, 0.5606], ["Ga", 0.3179, 0.6428, 0.561], ["Ga", 0.3116, 0.1526, 0.5628], ["Ga", 0.5076, 0.5005, 0.5611], ["Ga", 0.6577, 0.8278, 0.5615], ["Ga", 0.4959, 0.9968, 0.5665], ["Ga", 0.6741, 0.3305, 0.5626], ["Ga", 0.8398, 0.6787, 0.5624], ["Ga", 0.8429, 0.1611, 0.559], ["N", 0.1696, 0.666, 0.5462], ["N", 0.3298, 0.9949, 0.5503], ["N", 0.1625, 0.1778, 0.5479], ["N", 0.3456, 0.499, 0.5459], ["N", 0.4861, 0.8235, 0.5512], ["N", 0.4971, 0.324, 0.5512], ["N", 0.67, 0.6672, 0.5481], ["N", 0.8177, 0.9872, 0.5453], ["N", 0.67, 0.1608, 0.5499], ["N", 0.8347, 0.5075, 0.5485], ["N", 0.0051, 0.8487, 0.5505], ["N", 0.9998, 0.3362, 0.5469], ["Ga", 0.1695, 0.6693, 0.5077], ["Ga", 0.3336, 0.9992, 0.5107], ["Ga", 0.1669, 0.168, 0.5091], ["Ga", 0.3354, 0.5002, 0.5081], ["Ga", 0.4984, 0.8329, 0.5107], ["Ga", 0.4988, 0.3316, 0.5107], ["Ga", 0.6669, 0.6672, 0.5094], ["Ga", 0.8314, 0.9974, 0.5077], ["Ga", 0.666, 0.1647, 0.5103], ["Ga", 0.8309, 0.501, 0.5087], ["Ga", 0.0011, 0.8358, 0.5105], ["Ga", 0.0002, 0.3319, 0.5077], ["N", 0.0, 0.5, 0.4964], ["N", 0.1667, 0.8333, 0.4964], ["N", 0.0, 0.0, 0.4964], ["N", 0.1667, 0.3333, 0.4964], ["N", 0.3333, 0.6667, 0.4964], ["N", 0.3333, 0.1667, 0.4964], ["N", 0.5, 0.5, 0.4964], ["N", 0.6667, 0.8333, 0.4964], ["N", 0.5, 0.0, 0.4964], ["N", 0.6667, 0.3333, 0.4964], ["N", 0.8333, 0.6667, 0.4964], ["N", 0.8333, 0.1667, 0.4964], ["Ga", 0.0, 0.5, 0.4573], ["Ga", 0.1667, 0.8333, 0.4573], ["Ga", 0.0, 0.0, 0.4573], ["Ga", 0.1667, 0.3333, 0.4573], ["Ga", 0.3333, 0.6667, 0.4573], ["Ga", 0.3333, 0.1667, 0.4573], ["Ga", 0.5, 0.5, 0.4573], ["Ga", 0.6667, 0.8333, 0.4573], ["Ga", 0.5, 0.0, 0.4573], ["Ga", 0.6667, 0.3333, 0.4573], ["Ga", 0.8333, 0.6667, 0.4573], ["Ga", 0.8333, 0.1667, 0.4573], ["N", 0.1667, 0.6667, 0.4445], ["N", 0.3333, 1.0, 0.4445], ["N", 0.1667, 0.1667, 0.4445], ["N", 0.3333, 0.5, 0.4445], ["N", 0.5, 0.8333, 0.4445], ["N", 0.5, 0.3333, 0.4445], ["N", 0.6667, 0.6667, 0.4445], ["N", 0.8333, 1.0, 0.4445], ["N", 0.6667, 0.1667, 0.4445], ["N", 0.8333, 0.5, 0.4445], ["N", 0.0, 0.8333, 0.4445], ["N", 1.0, 0.3333, 0.4445], ["Ga", 0.1667, 0.6667, 0.4053], ["Ga", 0.3333, 1.0, 0.4053], ["Ga", 0.1667, 0.1667, 0.4053], ["Ga", 0.3333, 0.5, 0.4053], ["Ga", 0.5, 0.8333, 0.4053], ["Ga", 0.5, 0.3333, 0.4053], ["Ga", 0.6667, 0.6667, 0.4053], ["Ga", 0.8333, 1.0, 0.4053], ["Ga", 0.6667, 0.1667, 0.4053], ["Ga", 0.8333, 0.5, 0.4053], ["Ga", 0.0, 0.8333, 0.4053], ["Ga", 1.0, 0.3333, 0.4053], ["N", 0.0, 0.5, 0.3925], ["N", 0.1667, 0.8333, 0.3925], ["N", 0.0, 0.0, 0.3925], ["N", 0.1667, 0.3333, 0.3925], ["N", 0.3333, 0.6667, 0.3925], ["N", 0.3333, 0.1667, 0.3925], ["N", 0.5, 0.5, 0.3925], ["N", 0.6667, 0.8333, 0.3925], ["N", 0.5, 0.0, 0.3925], ["N", 0.6667, 0.3333, 0.3925], ["N", 0.8333, 0.6667, 0.3925], ["N", 0.8333, 0.1667, 0.3925], ["Ga", 0.0, 0.5, 0.3534], ["Ga", 0.1667, 0.8333, 0.3534], ["Ga", 0.0, 0.0, 0.3534], ["Ga", 0.1667, 0.3333, 0.3534], ["Ga", 0.3333, 0.6667, 0.3534], ["Ga", 0.3333, 0.1667, 0.3534], ["Ga", 0.5, 0.5, 0.3534], ["Ga", 0.6667, 0.8333, 0.3534], ["Ga", 0.5, 0.0, 0.3534], ["Ga", 0.6667, 0.3333, 0.3534], ["Ga", 0.8333, 0.6667, 0.3534], ["Ga", 0.8333, 0.1667, 0.3534], ["N", 0.1667, 0.6667, 0.3406], ["N", 0.3333, 1.0, 0.3406], ["N", 0.1667, 0.1667, 0.3406], ["N", 0.3333, 0.5, 0.3406], ["N", 0.5, 0.8333, 0.3406], ["N", 0.5, 0.3333, 0.3406], ["N", 0.6667, 0.6667, 0.3406], ["N", 0.8333, 1.0, 0.3406], ["N", 0.6667, 0.1667, 0.3406], ["N", 0.8333, 0.5, 0.3406], ["N", 0.0, 0.8333, 0.3406], ["N", 1.0, 0.3333, 0.3406], ["H", 0.3333, 1.0, 0.3202], ["H", 0.1667, 0.1667, 0.3202], ["H", 0.3333, 0.5, 0.3202], ["H", 0.5, 0.8333, 0.3202], ["H", 0.6667, 0.6667, 0.3202], ["H", 0.6667, 0.1667, 0.3202], ["H", 0.8333, 0.5, 0.3202], ["H", 0.0, 0.8333, 0.3202], ["H", 1.0, 0.3333, 0.3202], ["Ga", 0.9916, 0.5006, 0.999], ["Ga", 0.1774, 0.856, 0.0022], ["Ga", 0.0039, 0.9988, 0.0121], ["Ga", 0.1689, 0.3319, 0.9966], ["Ga", 0.3403, 0.6896, 0.9987], ["Ga", 0.3192, 0.1485, 0.0005], ["Ga", 0.5056, 0.5029, 0.9957], ["Ga", 0.6779, 0.8313, 0.0004], ["Ga", 0.4897, 0.9803, 0.0024], ["Ga", 0.6453, 0.3095, 0.9969], ["Ga", 0.8339, 0.665, 0.9989], ["Ga", 0.8388, 0.1685, 0.9969], ["N", 0.1641, 0.6742, 0.0112], ["N", 0.3442, 0.0043, 0.0167], ["N", 0.1685, 0.1705, 0.0147], ["N", 0.3354, 0.5087, 0.0084], ["N", 0.5136, 0.8297, 0.0151], ["N", 0.4867, 0.3265, 0.0106], ["N", 0.6687, 0.663, 0.0131], ["N", 0.8376, 0.0035, 0.0135], ["N", 0.6645, 0.1544, 0.0112], ["N", 0.8177, 0.4881, 0.0116], ["N", 0.0001, 0.8288, 0.0152], ["N", 0.0027, 0.3362, 0.0112], ["Ga", 0.1662, 0.6666, 0.0511], ["Ga", 0.335, 0.001, 0.0541], ["Ga", 0.171, 0.1716, 0.0535], ["Ga", 0.3347, 0.5019, 0.0497], ["Ga", 0.5013, 0.8323, 0.053], ["Ga", 0.4994, 0.3336, 0.0504], ["Ga", 0.6664, 0.6655, 0.0515], ["Ga", 0.8297, 0.0008, 0.0529], ["Ga", 0.6669, 0.166, 0.0508], ["Ga", 0.8304, 0.4977, 0.0507], ["Ga", 0.9993, 0.8286, 0.0539], ["Ga", 0.0006, 0.3336, 0.0506], ["N", 0.0, 0.5, 0.0647], ["N", 0.1667, 0.8333, 0.0647], ["N", 0.0, 0.0, 0.0647], ["N", 0.1667, 0.3333, 0.0647], ["N", 0.3333, 0.6667, 0.0647], ["N", 0.3333, 0.1667, 0.0647], ["N", 0.5, 0.5, 0.0647], ["N", 0.6667, 0.8333, 0.0647], ["N", 0.5, 0.0, 0.0647], ["N", 0.6667, 0.3333, 0.0647], ["N", 0.8333, 0.6667, 0.0647], ["N", 0.8333, 0.1667, 0.0647], ["Ga", 0.0, 0.5, 0.1039], ["Ga", 0.1667, 0.8333, 0.1039], ["Ga", 0.0, 0.0, 0.1039], ["Ga", 0.1667, 0.3333, 0.1039], ["Ga", 0.3333, 0.6667, 0.1039], ["Ga", 0.3333, 0.1667, 0.1039], ["Ga", 0.5, 0.5, 0.1039], ["Ga", 0.6667, 0.8333, 0.1039], ["Ga", 0.5, 0.0, 0.1039], ["Ga", 0.6667, 0.3333, 0.1039], ["Ga", 0.8333, 0.6667, 0.1039], ["Ga", 0.8333, 0.1667, 0.1039], ["N", 0.1667, 0.6667, 0.1167], ["N", 0.3333, 1.0, 0.1167], ["N", 0.1667, 0.1667, 0.1167], ["N", 0.3333, 0.5, 0.1167], ["N", 0.5, 0.8333, 0.1167], ["N", 0.5, 0.3333, 0.1167], ["N", 0.6667, 0.6667, 0.1167], ["N", 0.8333, 1.0, 0.1167], ["N", 0.6667, 0.1667, 0.1167], ["N", 0.8333, 0.5, 0.1167], ["N", 0.0, 0.8333, 0.1167], ["N", 1.0, 0.3333, 0.1167], ["Ga", 0.1667, 0.6667, 0.1558], ["Ga", 0.3333, 1.0, 0.1558], ["Ga", 0.1667, 0.1667, 0.1558], ["Ga", 0.3333, 0.5, 0.1558], ["Ga", 0.5, 0.8333, 0.1558], ["Ga", 0.5, 0.3333, 0.1558], ["Ga", 0.6667, 0.6667, 0.1558], ["Ga", 0.8333, 1.0, 0.1558], ["Ga", 0.6667, 0.1667, 0.1558], ["Ga", 0.8333, 0.5, 0.1558], ["Ga", 0.0, 0.8333, 0.1558], ["Ga", 1.0, 0.3333, 0.1558], ["N", 0.0, 0.5, 0.1686], ["N", 0.1667, 0.8333, 0.1686], ["N", 0.0, 0.0, 0.1686], ["N", 0.1667, 0.3333, 0.1686], ["N", 0.3333, 0.6667, 0.1686], ["N", 0.3333, 0.1667, 0.1686], ["N", 0.5, 0.5, 0.1686], ["N", 0.6667, 0.8333, 0.1686], ["N", 0.5, 0.0, 0.1686], ["N", 0.6667, 0.3333, 0.1686], ["N", 0.8333, 0.6667, 0.1686], ["N", 0.8333, 0.1667, 0.1686], ["Ga", 0.0, 0.5, 0.2078], ["Ga", 0.1667, 0.8333, 0.2078], ["Ga", 0.0, 0.0, 0.2078], ["Ga", 0.1667, 0.3333, 0.2078], ["Ga", 0.3333, 0.6667, 0.2078], ["Ga", 0.3333, 0.1667, 0.2078], ["Ga", 0.5, 0.5, 0.2078], ["Ga", 0.6667, 0.8333, 0.2078], ["Ga", 0.5, 0.0, 0.2078], ["Ga", 0.6667, 0.3333, 0.2078], ["Ga", 0.8333, 0.6667, 0.2078], ["Ga", 0.8333, 0.1667, 0.2078], ["N", 0.1667, 0.6667, 0.2206], ["N", 0.3333, 1.0, 0.2206], ["N", 0.1667, 0.1667, 0.2206], ["N", 0.3333, 0.5, 0.2206], ["N", 0.5, 0.8333, 0.2206], ["N", 0.5, 0.3333, 0.2206], ["N", 0.6667, 0.6667, 0.2206], ["N", 0.8333, 1.0, 0.2206], ["N", 0.6667, 0.1667, 0.2206], ["N", 0.8333, 0.5, 0.2206], ["N", 0.0, 0.8333, 0.2206], ["N", 1.0, 0.3333, 0.2206], ["H", 0.3333, 1.0, 0.241], ["H", 0.1667, 0.1667, 0.241], ["H", 0.3333, 0.5, 0.241], ["H", 0.5, 0.8333, 0.241], ["H", 0.6667, 0.6667, 0.241], ["H", 0.6667, 0.1667, 0.241], ["H", 0.8333, 0.5, 0.241], ["H", 0.0, 0.8333, 0.241], ["H", 1.0, 0.3333, 0.241], ["Sr", 0.3498, 0.75, 0.9083], ["Sr", 0.2342, 0.1777, 0.7439], ["O", 0.7104, 0.3447, 0.598], ["O", 0.1751, 0.8713, 0.6599], ["Sr", 0.7502, 0.4568, 0.851], ["O", 0.8358, 0.6921, 0.5995], ["O", 0.7891, 0.4802, 0.7181], ["O", 0.0713, 0.5325, 0.769], ["Sr", 0.6115, 0.9865, 0.9452], ["Sr", 0.0128, 0.3255, 0.7416], ["Sr", 0.5426, 0.4581, 0.7318], ["O", 0.4588, 0.9951, 0.9124], ["Sr", 0.5865, 0.8022, 0.6861], ["Al", 0.6567, 0.6977, 0.9428], ["Sr", 0.9078, 0.1581, 0.6809], ["O", 0.5681, 0.8287, 0.7344], ["O", 0.5029, 0.2502, 0.7545], ["O", 0.0997, 0.5988, 0.9143], ["Sr", 0.8087, 0.901, 0.745], ["O", 1.0, 0.3136, 0.809], ["O", 0.3327, 0.3677, 0.6493], ["O", 0.9735, 0.5095, 0.9633], ["O", 0.764, 0.1833, 0.7552], ["O", 0.3688, 0.0435, 0.8435], ["Sr", 0.3914, 0.6916, 0.7661], ["Sr", 0.1983, 0.8051, 0.8389], ["O", 0.1892, 0.1435, 0.7951], ["O", 0.521, 0.3691, 0.8218], ["Sr", 0.2994, 0.2022, 0.8567], ["O", 0.09, 0.9585, 0.916], ["Sr", 0.7909, 0.11, 0.7977], ["O", 0.6494, 0.0343, 0.6727], ["Sr", 0.3885, 0.5914, 0.6283], ["Sr", 0.5618, 0.125, 0.8741], ["O", 0.0345, 0.0514, 0.8459], ["O", 0.1191, 0.7435, 0.5965], ["O", 0.2957, 0.4263, 0.7478], ["O", 0.7429, 0.6648, 0.9147], ["O", 0.8024, 0.669, 0.755], ["Sr", 0.0254, 0.3678, 0.9381], ["O", 0.7083, 0.069, 0.8438], ["Sr", 0.4088, 0.1271, 0.7977], ["Al", 0.0271, 0.4842, 0.8029], ["Al", 0.2608, 0.5581, 0.849], ["O", 0.056, 0.8524, 0.808], ["O", 0.1194, 0.4617, 0.8702], ["O", 0.5638, 0.4728, 0.6838], ["Sr", 0.8068, 0.6966, 0.802], ["O", 0.6596, 0.6342, 0.849], ["O", 0.3842, 0.8436, 0.9728], ["Sr", 0.7393, 0.0688, 0.6213], ["Sr", 0.0627, 0.8993, 0.6215], ["O", 0.9939, 0.0464, 0.6517], ["O", 0.8438, 0.5671, 0.6591], ["Sr", 0.114, 0.7702, 0.7657], ["O", 0.3467, 0.6756, 0.6706], ["O", 0.7834, 0.7304, 0.6994], ["Sr", 0.0837, 0.7625, 0.9436], ["Sr", 0.9285, 0.8248, 0.8824], ["Sr", 0.3711, 0.1366, 0.9313], ["Al", 0.5136, 0.5196, 0.8282], ["Sr", 0.0892, 0.9823, 0.6888], ["O", 0.9435, 0.1272, 0.5874], ["O", 0.6599, 0.686, 0.6457], ["O", 0.507, 0.0098, 0.6028], ["O", 0.0026, 0.098, 0.7247], ["O", 0.5639, 0.533, 0.9603], ["O", 0.6628, 0.8238, 0.5986], ["Sr", 0.7482, 0.4709, 0.9399], ["Sr", 0.5371, 0.0404, 0.7366], ["O", 0.312, 0.2391, 0.6999], ["O", 0.3768, 0.7251, 0.861], ["O", 0.8779, 0.5, 0.8091], ["O", 0.2511, 0.1287, 0.598], ["O", 0.195, 0.5876, 0.8187], ["Sr", 0.7605, 0.3964, 0.7635], ["Sr", 0.1068, 0.2477, 0.624], ["O", 0.8714, 0.9459, 0.7957], ["O", 0.3486, 0.4597, 0.8451], ["O", 0.8471, 0.3639, 0.8865], ["O", 0.8468, 0.1542, 0.9603], ["Al", 0.0109, 0.5242, 0.8846], ["O", 0.5318, 0.529, 0.5983], ["Sr", 0.2674, 0.45, 0.6939], ["O", 0.9106, 0.298, 0.6409], ["Al", 0.6832, 0.685, 0.6108], ["O", 0.9864, 0.6492, 0.8668], ["O", 0.7136, 0.8478, 0.9639], ["O", 0.5882, 0.2482, 0.9622], ["Al", 0.7219, 0.6138, 0.6705], ["O", 0.2144, 0.4889, 0.5897], ["Sr", 0.244, 0.382, 0.7963], ["Sr", 0.4121, 0.9666, 0.6488], ["Sr", 0.0966, 0.6504, 0.6826], ["Sr", 0.9224, 0.5115, 0.6175], ["Al", 0.8619, 0.6613, 0.722], ["O", 0.3638, 0.9034, 0.7711], ["O", 0.5331, 0.721, 0.9229], ["O", 0.0441, 0.7719, 0.7198], ["O", 0.0377, 0.403, 0.6978], ["Al", 0.04, 0.0049, 0.8115], ["Sr", 0.7423, 0.3303, 0.6767], ["Sr", 0.5962, 0.8246, 0.8394], ["Sr", 0.9465, 0.2216, 0.8563], ["Al", 0.42, 0.3117, 0.6721], ["O", 0.5126, 0.6279, 0.8023], ["Sr", 0.9898, 0.019, 0.9519], ["Sr", 0.5191, 0.5362, 0.8929], ["O", 0.1577, 0.2803, 0.9616], ["Sr", 0.4856, 0.2918, 0.6143], ["O", 0.4794, 0.2985, 0.8916], ["O", 0.4939, 0.2171, 0.6587], ["O", 0.8681, 0.7105, 0.9638], ["O", 0.2023, 0.9976, 0.974]]}, "structure_after_r2scan": {"lattice_angstrom": [[9.567, 5.524, 0.0], [-9.567, 5.524, 0.0], [0.0, 0.0, 49.999]], "sites_fractional": [["Ga", 0.002, 0.5044, 0.5542], ["Ga", 0.1624, 0.8238, 0.5639], ["Ga", 0.9903, 0.0195, 0.5603], ["Ga", 0.1716, 0.3519, 0.5604], ["Ga", 0.3177, 0.6442, 0.5609], ["Ga", 0.3108, 0.1525, 0.5627], ["Ga", 0.5057, 0.5008, 0.561], ["Ga", 0.6579, 0.8282, 0.5614], ["Ga", 0.4935, 0.9958, 0.5661], ["Ga", 0.6716, 0.3292, 0.5629], ["Ga", 0.8373, 0.677, 0.5626], ["Ga", 0.8419, 0.1602, 0.5588], ["N", 0.1686, 0.6662, 0.5463], ["N", 0.3279, 0.9944, 0.5501], ["N", 0.1616, 0.1776, 0.5477], ["N", 0.3441, 0.4995, 0.5458], ["N", 0.4864, 0.8239, 0.5509], ["N", 0.4959, 0.3241, 0.5511], ["N", 0.6689, 0.6669, 0.548], ["N", 0.8173, 0.9873, 0.545], ["N", 0.6691, 0.1605, 0.55], ["N", 0.8341, 0.5063, 0.5489], ["N", 0.0026, 0.8473, 0.5505], ["N", 0.9986, 0.3359, 0.5469], ["Ga", 0.1692, 0.669, 0.5079], ["Ga", 0.3332, 0.999, 0.5107], ["Ga", 0.1668, 0.1682, 0.5092], ["Ga", 0.3354, 0.5004, 0.5081], ["Ga", 0.4982, 0.8328, 0.5108], ["Ga", 0.4986, 0.3316, 0.5108], ["Ga", 0.667, 0.6673, 0.5094], ["Ga", 0.8313, 0.9974, 0.5076], ["Ga", 0.6659, 0.1647, 0.5104], ["Ga", 0.8313, 0.501, 0.5091], ["Ga", 0.0007, 0.8358, 0.5106], ["Ga", 0.0, 0.3323, 0.5079], ["N", 0.0, 0.5, 0.4964], ["N", 0.1667, 0.8333, 0.4964], ["N", 0.0, 0.0, 0.4964], ["N", 0.1667, 0.3333, 0.4964], ["N", 0.3333, 0.6667, 0.4964], ["N", 0.3333, 0.1667, 0.4964], ["N", 0.5, 0.5, 0.4964], ["N", 0.6667, 0.8333, 0.4964], ["N", 0.5, 0.0, 0.4964], ["N", 0.6667, 0.3333, 0.4964], ["N", 0.8333, 0.6667, 0.4964], ["N", 0.8333, 0.1667, 0.4964], ["Ga", 0.0, 0.5, 0.4573], ["Ga", 0.1667, 0.8333, 0.4573], ["Ga", 0.0, 0.0, 0.4573], ["Ga", 0.1667, 0.3333, 0.4573], ["Ga", 0.3333, 0.6667, 0.4573], ["Ga", 0.3333, 0.1667, 0.4573], ["Ga", 0.5, 0.5, 0.4573], ["Ga", 0.6667, 0.8333, 0.4573], ["Ga", 0.5, 0.0, 0.4573], ["Ga", 0.6667, 0.3333, 0.4573], ["Ga", 0.8333, 0.6667, 0.4573], ["Ga", 0.8333, 0.1667, 0.4573], ["N", 0.1667, 0.6667, 0.4445], ["N", 0.3333, 1.0, 0.4445], ["N", 0.1667, 0.1667, 0.4445], ["N", 0.3333, 0.5, 0.4445], ["N", 0.5, 0.8333, 0.4445], ["N", 0.5, 0.3333, 0.4445], ["N", 0.6667, 0.6667, 0.4445], ["N", 0.8333, 1.0, 0.4445], ["N", 0.6667, 0.1667, 0.4445], ["N", 0.8333, 0.5, 0.4445], ["N", 0.0, 0.8333, 0.4445], ["N", 1.0, 0.3333, 0.4445], ["Ga", 0.1667, 0.6667, 0.4053], ["Ga", 0.3333, 1.0, 0.4053], ["Ga", 0.1667, 0.1667, 0.4053], ["Ga", 0.3333, 0.5, 0.4053], ["Ga", 0.5, 0.8333, 0.4053], ["Ga", 0.5, 0.3333, 0.4053], ["Ga", 0.6667, 0.6667, 0.4053], ["Ga", 0.8333, 1.0, 0.4053], ["Ga", 0.6667, 0.1667, 0.4053], ["Ga", 0.8333, 0.5, 0.4053], ["Ga", 0.0, 0.8333, 0.4053], ["Ga", 1.0, 0.3333, 0.4053], ["N", 0.0, 0.5, 0.3925], ["N", 0.1667, 0.8333, 0.3925], ["N", 0.0, 0.0, 0.3925], ["N", 0.1667, 0.3333, 0.3925], ["N", 0.3333, 0.6667, 0.3925], ["N", 0.3333, 0.1667, 0.3925], ["N", 0.5, 0.5, 0.3925], ["N", 0.6667, 0.8333, 0.3925], ["N", 0.5, 0.0, 0.3925], ["N", 0.6667, 0.3333, 0.3925], ["N", 0.8333, 0.6667, 0.3925], ["N", 0.8333, 0.1667, 0.3925], ["Ga", 0.0, 0.5, 0.3534], ["Ga", 0.1667, 0.8333, 0.3534], ["Ga", 0.0, 0.0, 0.3534], ["Ga", 0.1667, 0.3333, 0.3534], ["Ga", 0.3333, 0.6667, 0.3534], ["Ga", 0.3333, 0.1667, 0.3534], ["Ga", 0.5, 0.5, 0.3534], ["Ga", 0.6667, 0.8333, 0.3534], ["Ga", 0.5, 0.0, 0.3534], ["Ga", 0.6667, 0.3333, 0.3534], ["Ga", 0.8333, 0.6667, 0.3534], ["Ga", 0.8333, 0.1667, 0.3534], ["N", 0.1667, 0.6667, 0.3406], ["N", 0.3333, 1.0, 0.3406], ["N", 0.1667, 0.1667, 0.3406], ["N", 0.3333, 0.5, 0.3406], ["N", 0.5, 0.8333, 0.3406], ["N", 0.5, 0.3333, 0.3406], ["N", 0.6667, 0.6667, 0.3406], ["N", 0.8333, 1.0, 0.3406], ["N", 0.6667, 0.1667, 0.3406], ["N", 0.8333, 0.5, 0.3406], ["N", 0.0, 0.8333, 0.3406], ["N", 1.0, 0.3333, 0.3406], ["H", 0.3333, 1.0, 0.3202], ["H", 0.1667, 0.1667, 0.3202], ["H", 0.3333, 0.5, 0.3202], ["H", 0.5, 0.8333, 0.3202], ["H", 0.6667, 0.6667, 0.3202], ["H", 0.6667, 0.1667, 0.3202], ["H", 0.8333, 0.5, 0.3202], ["H", 0.0, 0.8333, 0.3202], ["H", 1.0, 0.3333, 0.3202], ["Ga", 0.9948, 0.4999, 0.9993], ["Ga", 0.1773, 0.859, 0.0031], ["Ga", 0.0048, 0.0031, 0.0113], ["Ga", 0.1696, 0.3328, 0.9965], ["Ga", 0.3406, 0.6902, 0.9992], ["Ga", 0.3207, 0.1513, 0.0007], ["Ga", 0.5085, 0.5054, 0.9959], ["Ga", 0.6783, 0.8315, 0.0001], ["Ga", 0.4901, 0.982, 0.0026], ["Ga", 0.6509, 0.3158, 0.9967], ["Ga", 0.8417, 0.671, 0.9985], ["Ga", 0.8383, 0.1685, 0.9963], ["N", 0.1651, 0.6763, 0.0116], ["N", 0.3453, 0.0067, 0.0169], ["N", 0.1704, 0.1729, 0.0148], ["N", 0.337, 0.5102, 0.0084], ["N", 0.5145, 0.8312, 0.0149], ["N", 0.4895, 0.3287, 0.0105], ["N", 0.6734, 0.6651, 0.0128], ["N", 0.837, 0.0039, 0.0133], ["N", 0.6646, 0.1568, 0.0109], ["N", 0.8222, 0.4918, 0.0113], ["N", 0.0024, 0.8346, 0.0157], ["N", 0.0029, 0.3349, 0.0114], ["Ga", 0.1661, 0.6668, 0.0513], ["Ga", 0.3352, 0.0013, 0.0543], ["Ga", 0.1707, 0.1715, 0.0534], ["Ga", 0.3347, 0.5019, 0.0497], ["Ga", 0.5016, 0.8326, 0.0529], ["Ga", 0.4995, 0.3337, 0.0503], ["Ga", 0.6672, 0.6658, 0.0513], ["Ga", 0.8298, 0.0008, 0.0526], ["Ga", 0.6669, 0.1662, 0.0507], ["Ga", 0.8308, 0.4982, 0.0506], ["Ga", 0.9991, 0.8298, 0.054], ["Ga", 0.0005, 0.3331, 0.0506], ["N", 0.0, 0.5, 0.0647], ["N", 0.1667, 0.8333, 0.0647], ["N", 0.0, 0.0, 0.0647], ["N", 0.1667, 0.3333, 0.0647], ["N", 0.3333, 0.6667, 0.0647], ["N", 0.3333, 0.1667, 0.0647], ["N", 0.5, 0.5, 0.0647], ["N", 0.6667, 0.8333, 0.0647], ["N", 0.5, 0.0, 0.0647], ["N", 0.6667, 0.3333, 0.0647], ["N", 0.8333, 0.6667, 0.0647], ["N", 0.8333, 0.1667, 0.0647], ["Ga", 0.0, 0.5, 0.1039], ["Ga", 0.1667, 0.8333, 0.1039], ["Ga", 0.0, 0.0, 0.1039], ["Ga", 0.1667, 0.3333, 0.1039], ["Ga", 0.3333, 0.6667, 0.1039], ["Ga", 0.3333, 0.1667, 0.1039], ["Ga", 0.5, 0.5, 0.1039], ["Ga", 0.6667, 0.8333, 0.1039], ["Ga", 0.5, 0.0, 0.1039], ["Ga", 0.6667, 0.3333, 0.1039], ["Ga", 0.8333, 0.6667, 0.1039], ["Ga", 0.8333, 0.1667, 0.1039], ["N", 0.1667, 0.6667, 0.1167], ["N", 0.3333, 1.0, 0.1167], ["N", 0.1667, 0.1667, 0.1167], ["N", 0.3333, 0.5, 0.1167], ["N", 0.5, 0.8333, 0.1167], ["N", 0.5, 0.3333, 0.1167], ["N", 0.6667, 0.6667, 0.1167], ["N", 0.8333, 1.0, 0.1167], ["N", 0.6667, 0.1667, 0.1167], ["N", 0.8333, 0.5, 0.1167], ["N", 0.0, 0.8333, 0.1167], ["N", 1.0, 0.3333, 0.1167], ["Ga", 0.1667, 0.6667, 0.1558], ["Ga", 0.3333, 1.0, 0.1558], ["Ga", 0.1667, 0.1667, 0.1558], ["Ga", 0.3333, 0.5, 0.1558], ["Ga", 0.5, 0.8333, 0.1558], ["Ga", 0.5, 0.3333, 0.1558], ["Ga", 0.6667, 0.6667, 0.1558], ["Ga", 0.8333, 1.0, 0.1558], ["Ga", 0.6667, 0.1667, 0.1558], ["Ga", 0.8333, 0.5, 0.1558], ["Ga", 0.0, 0.8333, 0.1558], ["Ga", 1.0, 0.3333, 0.1558], ["N", 0.0, 0.5, 0.1686], ["N", 0.1667, 0.8333, 0.1686], ["N", 0.0, 0.0, 0.1686], ["N", 0.1667, 0.3333, 0.1686], ["N", 0.3333, 0.6667, 0.1686], ["N", 0.3333, 0.1667, 0.1686], ["N", 0.5, 0.5, 0.1686], ["N", 0.6667, 0.8333, 0.1686], ["N", 0.5, 0.0, 0.1686], ["N", 0.6667, 0.3333, 0.1686], ["N", 0.8333, 0.6667, 0.1686], ["N", 0.8333, 0.1667, 0.1686], ["Ga", 0.0, 0.5, 0.2078], ["Ga", 0.1667, 0.8333, 0.2078], ["Ga", 0.0, 0.0, 0.2078], ["Ga", 0.1667, 0.3333, 0.2078], ["Ga", 0.3333, 0.6667, 0.2078], ["Ga", 0.3333, 0.1667, 0.2078], ["Ga", 0.5, 0.5, 0.2078], ["Ga", 0.6667, 0.8333, 0.2078], ["Ga", 0.5, 0.0, 0.2078], ["Ga", 0.6667, 0.3333, 0.2078], ["Ga", 0.8333, 0.6667, 0.2078], ["Ga", 0.8333, 0.1667, 0.2078], ["N", 0.1667, 0.6667, 0.2206], ["N", 0.3333, 1.0, 0.2206], ["N", 0.1667, 0.1667, 0.2206], ["N", 0.3333, 0.5, 0.2206], ["N", 0.5, 0.8333, 0.2206], ["N", 0.5, 0.3333, 0.2206], ["N", 0.6667, 0.6667, 0.2206], ["N", 0.8333, 1.0, 0.2206], ["N", 0.6667, 0.1667, 0.2206], ["N", 0.8333, 0.5, 0.2206], ["N", 0.0, 0.8333, 0.2206], ["N", 1.0, 0.3333, 0.2206], ["H", 0.3333, 1.0, 0.241], ["H", 0.1667, 0.1667, 0.241], ["H", 0.3333, 0.5, 0.241], ["H", 0.5, 0.8333, 0.241], ["H", 0.6667, 0.6667, 0.241], ["H", 0.6667, 0.1667, 0.241], ["H", 0.8333, 0.5, 0.241], ["H", 0.0, 0.8333, 0.241], ["H", 1.0, 0.3333, 0.241], ["Sr", 0.3487, 0.7549, 0.9022], ["Sr", 0.2033, 0.1657, 0.7435], ["O", 0.7022, 0.3412, 0.5984], ["O", 0.1592, 0.8654, 0.6595], ["Sr", 0.7655, 0.4612, 0.8483], ["O", 0.8285, 0.6891, 0.5997], ["O", 0.757, 0.4595, 0.721], ["O", 0.0963, 0.5329, 0.7696], ["Sr", 0.6036, 0.9786, 0.9445], ["Sr", 0.9802, 0.3217, 0.7415], ["Sr", 0.5131, 0.4385, 0.7313], ["O", 0.4533, 0.9982, 0.9126], ["Sr", 0.5723, 0.8045, 0.6867], ["Al", 0.6369, 0.6958, 0.9417], ["Sr", 0.8983, 0.157, 0.68], ["O", 0.5473, 0.8284, 0.7352], ["O", 0.4591, 0.2263, 0.7553], ["O", 0.1019, 0.602, 0.9135], ["Sr", 0.7833, 0.8846, 0.7456], ["O", 0.9859, 0.3102, 0.8099], ["O", 0.3189, 0.3643, 0.6489], ["O", 0.9908, 0.5094, 0.9634], ["O", 0.7348, 0.188, 0.7584], ["O", 0.3356, 0.0329, 0.8465], ["Sr", 0.3721, 0.6806, 0.7678], ["Sr", 0.1874, 0.7961, 0.8328], ["O", 0.1555, 0.1347, 0.7943], ["O", 0.5629, 0.3843, 0.8143], ["Sr", 0.2413, 0.1563, 0.8686], ["O", 0.1002, 0.0076, 0.909], ["Sr", 0.7757, 0.1098, 0.7984], ["O", 0.6419, 0.0343, 0.67], ["Sr", 0.3792, 0.588, 0.6289], ["Sr", 0.5453, 0.1293, 0.873], ["O", 0.9987, 0.0293, 0.8465], ["O", 0.1144, 0.7428, 0.5965], ["O", 0.2822, 0.417, 0.7463], ["O", 0.7362, 0.6759, 0.9151], ["O", 0.794, 0.6651, 0.7553], ["Sr", 0.0246, 0.36, 0.9367], ["O", 0.6926, 0.0697, 0.844], ["Sr", 0.3732, 0.1194, 0.8], ["Al", 0.0333, 0.4845, 0.8025], ["Al", 0.2697, 0.5402, 0.8485], ["O", 0.0392, 0.8509, 0.8069], ["O", 0.1302, 0.4581, 0.8713], ["O", 0.5422, 0.4632, 0.6838], ["Sr", 0.7922, 0.6869, 0.8015], ["O", 0.6553, 0.6179, 0.8482], ["O", 0.379, 0.8432, 0.9731], ["Sr", 0.7318, 0.0706, 0.621], ["Sr", 0.0559, 0.901, 0.6208], ["O", 0.9841, 0.0428, 0.6513], ["O", 0.8221, 0.5548, 0.6603], ["Sr", 0.0862, 0.7492, 0.7655], ["O", 0.3338, 0.6734, 0.6707], ["O", 0.7627, 0.7167, 0.7001], ["Sr", 0.1219, 0.7539, 0.9477], ["Sr", 0.9275, 0.8202, 0.8818], ["Sr", 0.3871, 0.1576, 0.9331], ["Al", 0.5118, 0.5018, 0.8262], ["Sr", 0.0639, 0.9658, 0.6885], ["O", 0.9413, 0.1252, 0.5871], ["O", 0.6462, 0.6807, 0.6458], ["O", 0.5001, 0.006, 0.6023], ["O", 0.97, 0.0874, 0.7245], ["O", 0.5666, 0.5371, 0.9606], ["O", 0.663, 0.8268, 0.5983], ["Sr", 0.7631, 0.4917, 0.9396], ["Sr", 0.5069, 0.0319, 0.7412], ["O", 0.2875, 0.2287, 0.6994], ["O", 0.4068, 0.6946, 0.8612], ["O", 0.8985, 0.5231, 0.8066], ["O", 0.2502, 0.1289, 0.5977], ["O", 0.1993, 0.5773, 0.8199], ["Sr", 0.7109, 0.3843, 0.7688], ["Sr", 0.0974, 0.2469, 0.624], ["O", 0.8389, 0.9313, 0.7973], ["O", 0.342, 0.4267, 0.8424], ["O", 0.8549, 0.3672, 0.8847], ["O", 0.8432, 0.1496, 0.9599], ["Al", 0.0197, 0.5244, 0.8835], ["O", 0.5257, 0.5307, 0.598], ["Sr", 0.2515, 0.4468, 0.6948], ["O", 0.9095, 0.2994, 0.6398], ["Al", 0.6768, 0.6854, 0.611], ["O", 0.9977, 0.6504, 0.8654], ["O", 0.7099, 0.8427, 0.9636], ["O", 0.6048, 0.2681, 0.9615], ["Al", 0.7009, 0.6043, 0.6709], ["O", 0.2099, 0.4891, 0.5893], ["Sr", 0.2304, 0.3751, 0.7949], ["Sr", 0.3985, 0.9633, 0.6478], ["Sr", 0.0831, 0.6431, 0.6815], ["Sr", 0.9117, 0.5096, 0.6186], ["Al", 0.84, 0.643, 0.7223], ["O", 0.3372, 0.8907, 0.7767], ["O", 0.5136, 0.7186, 0.9234], ["O", 0.0231, 0.7504, 0.719], ["O", 0.0204, 0.3988, 0.6978], ["Al", 0.0129, 0.9954, 0.8117], ["Sr", 0.7194, 0.3203, 0.6784], ["Sr", 0.6149, 0.8222, 0.8364], ["Sr", 0.9337, 0.2169, 0.8567], ["Al", 0.3984, 0.3021, 0.672], ["O", 0.5065, 0.6164, 0.8019], ["Sr", 0.9942, 0.0107, 0.9499], ["Sr", 0.5116, 0.5386, 0.8901], ["O", 0.1573, 0.2793, 0.9617], ["Sr", 0.4797, 0.2965, 0.6147], ["O", 0.4691, 0.2988, 0.8926], ["O", 0.4758, 0.2102, 0.6587], ["O", 0.9034, 0.7203, 0.9642], ["O", 0.2082, 0.0035, 0.9736]]}, "definitions": "The barrier for holes is the channel's valence edge less the insulator's, and that for electrons is the insulator's conduction edge less the channel's. By our own rule, the glass's valence edge passes over one filled level for every 20 anions, which in oxides usually puts it 0.2 to 0.7 eV under the highest, and with nitrogen can put it further. Its conduction edge passes over up to as many empty levels that are spread over fewer than ten atoms.", "run_times": ["r²SCAN and HSE06 on the channel's crystal (4 atoms): 11 s on 16 vCPUs (Intel Xeon).", "melt, quench and vibrations of the glass with PET-MAD, 6 runs (105 atoms): 1,555 to 2,218 s each on 4 vCPUs (AMD EPYC).", "r²SCAN relaxation of the glass in the DFT code, 6 runs (105 atoms): 125 to 516 s each on 16 vCPUs (AMD EPYC, Intel Xeon).", "levels of the glass in the DFT code, once with HSE06 and twice with dielectric-dependent PBE0, 6 runs (105 atoms): 268 to 539 s each on 16 vCPUs (AMD EPYC, Intel Xeon).", "melt and quench of the insulator on the channel with PET-MAD, 10 runs (282 atoms): 695 to 1,873 s each on 16 vCPUs (AMD EPYC, Intel Xeon).", "r²SCAN relaxation of the stack in the DFT code, 10 runs (372 atoms): 544 to 1,100 s each on 16 vCPUs (AMD EPYC, Intel Xeon)."]}